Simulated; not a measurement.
{"formula": "YMg8Pd4", "space_group": "I4/mmm", "property": "relaxed structure and formation energy", "method": {"name": "r²SCAN", "program": "dft", "known_error": "On alloys and other crystals with few anions or none in our tests, it missed measured formation enthalpies by 0.05 eV per atom and volumes by 1.5% on average. Its competing phases and elements may have used any of our builds. Put on one zero, their energies agreed within 0.13 meV per atom in nine of ten, but about one magnetic run in fifty ended in another state."}, "notes": ["A learned potential took the relaxation's first steps, and DFT finished it. No distortion of lower symmetry was looked for, except any that an order of spins or orbitals brings, so the crystal may be unstable against one.", "The hull is built from a list of measured and predicted phases of these elements, in the same method. Most of those were relaxed by a learned potential and then loosely by DFT, which in a few left the potential's cell as it was.", "In our tests the cohesive energies of 22 transition metals missed by 0.4 eV per atom on average, and a compound carries its elements' errors in proportion.", "The states at the Fermi level are averaged over about 0.1 eV.", "A label such as Mg1 counts that element's sites, in the structure's order.", "The formation energy is relative to hcp Y (ferromagnetic in r²SCAN, unlike the real metal; the moments lower that metal by about 40 meV per Y atom), hcp Mg and fcc Pd (ferromagnetic in r²SCAN, unlike the real metal; the moments lower that metal by about 10 meV per Pd atom).", "Our list of phases has no other structure of this formula, so none was compared."], "structure": {"cell": {"a": 9.351, "c": 5.625}, "sites": [["Y", "2a", 0, 0, 0], ["Mg", "8i", 0.3353, 0, 0], ["Mg", "8j", 0.2802, 0.5, 0], ["Pd", "8f", 0.25, 0.25, 0.25]], "relaxed_in": "r²SCAN", "before_relaxation": {"source": "a calculated one from the Alexandria database", "space_group": "I4/mmm", "cell": {"a": 9.397, "c": 5.674}, "sites": [["Y", "2a", 0, 0, 0], ["Mg", "8i", 0.3353, 0, 0], ["Mg", "8j", 0.2802, 0.5, 0], ["Pd", "8f", 0.25, 0.25, 0.25]]}}, "values": {"formation_energy_eV_per_atom": -0.486, "energy_above_hull_meV_per_atom": 46, "cohesive_energy_eV_per_atom": 3.12, "band_gap_eV": 0.0, "states_at_fermi_level_per_eV_per_atom": 0.45, "unenhanced_sommerfeld_coefficient_mJ_per_K2_per_mol_of_atoms": 1.06, "density_g_per_cm3": 4.79, "volume_Å3_per_atom": 18.92, "magnetic_order": "none", "dimensions_of_bonding": 3, "is_polar": false, "nearest_neighbours_Å": {"Mg–Pd": 2.74, "Y–Mg": 3.14}, "neighbours": {"Y": "12 Mg (4 at 3.14 and 8 at 3.48 Å) and 8 Pd at 3.59 Å", "Mg1": "4 Pd at 2.84 Å, 9 Mg (5 at 3.01 to 3.08 and 4 at 3.56 Å) and 1 Y at 3.14 Å", "Mg2": "4 Pd at 2.74 Å, 6 Mg (2 at 2.91, 2 at 3.01 and 2 at 3.04 Å) and 2 Y at 3.48 Å [distorted icosahedron]", "Pd": "8 Mg (4 at 2.74 and 4 at 2.84 Å), 2 Pd at 2.81 Å and 2 Y at 3.59 Å [icosahedron]"}, "lowest_mixture_of_other_formulas": [{"formula": "Mg5Pd2", "space_group": "P6_3/mmc", "share_of_atoms": 0.538, "formation_energy_eV_per_atom": -0.468, "structure_is_from": "the Materials Project"}, {"formula": "Mg2Pd", "space_group": "Fd-3m", "share_of_atoms": 0.231, "formation_energy_eV_per_atom": -0.528, "structure_is_from": "the Materials Project"}, {"formula": "YMgPd", "space_group": "P-62m", "share_of_atoms": 0.231, "formation_energy_eV_per_atom": -0.688, "structure_is_from": "the Materials Project"}], "energy_above_that_mixture_meV_per_atom": 46}, "notes_on_the_results": {"notes": ["No lower state came from starting with parallel or opposed spins."]}, "run_times": {"relaxation_and_ground_state": ["The learned potential PET-MAD, first guess at the structure, which DFT may not use (13 atoms): 40 s on 4 vCPUs (AMD EPYC).", "r²SCAN single point, 7 runs (13 atoms): from 13 s (192 k-points, light settings) to 28 s (160 k-points, spin-polarised, light settings) on 4 vCPUs (Intel Xeon), summing to 2.5 min.", "r²SCAN single point, 3 runs (26 atoms, spin-polarised, light settings): from 15 s (80 k-points) to 34 s (96 k-points) on 16 vCPUs, summing to 73 s.", "r²SCAN relaxation (13 atoms, 160 k-points, 5 steps): 8 s on 16 vCPUs (AMD EPYC).", "r²SCAN single point with band energies (13 atoms, 180 k-points, bands at 94 k-points): 7 s on 16 vCPUs (AMD EPYC).", "Together these used 36 vCPU-minutes."]}}